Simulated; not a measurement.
{"formula": "Ra2CmTaO6", "space_group": "Fm-3m", "property": "band gap", "method": {"name": "HSE06, without phonons or spin–orbit coupling, but for the values that name the coupling", "program": "dft", "known_error": "We have no test on such magnets, and in our tests on four magnetic dioxides of actinides HSE06 missed the measured gap by 0.3 eV on average."}, "notes": ["The least direct gap is taken within one spin.", "That is with the moments along c, and is only an estimate, since a magnet's band edges may be other states in the two methods.", "The remaining notes are on the crystal's structure and ground state.", "Nearly all the compounds of Cm and Ra from which the hull is built are copies of like elements' compounds, so a missing competing phase is likelier than usual.", "r²SCAN can choose the wrong magnetic order, or give one to a crystal that really has none."], "caution": "The crystal's structure or ground state is in some doubt; see the notes after the results.", "values": {"band_gap_eV": 4.09, "gap_type": "indirect, but nearly direct", "valence_top_at": "Γ", "conduction_bottom_at": "X", "least_direct_gap_eV": 4.11, "least_direct_gap_at": "Γ", "band_gap_with_spin_orbit_eV": 3.53}, "structure": {"cell": {"a": 8.66}, "sites": [["Ra", "8c", 0.25, 0.25, 0.25], ["Cm", "4a", 0, 0, 0], ["Ta", "4b", 0.5, 0.5, 0.5], ["O", "24e", 0.2689, 0, 0]], "relaxed_in": "r²SCAN", "starting_structure": "a guess, made by putting other elements into another crystal's structure, with its cell estimated from like compounds, by learned potentials and a fit to DFT's volumes"}, "ground_state": {"method": "r²SCAN", "program": "dft", "energy_above_hull_meV_per_atom": 0, "band_gap_eV": 2.77, "band_gap_with_spin_orbit_eV": 2.21, "magnetic_order": "ferromagnetic", "kind_of_order_is_decided_in_this_method": false}, "notes_on_the_results": {"notes": ["Both edges belong to the majority spin.", "The gap with spin–orbit coupling is HSE06's, less the 0.56 eV that the coupling takes from the gap in r²SCAN on this structure.", "The remaining notes are on the crystal's structure and ground state.", "The crystal's relaxation began in space group I4/m with 10 atoms in the primitive cell, and ended within 0.03 Å of the higher symmetry of space group Fm-3m.", "The magnetic order is undecided, since the lowest states are too close to rank with confidence.", "The gap depends on the order: in r²SCAN and on the same k-points, another state, with opposed spins and no net moment, has a gap that is 0.32 eV wider."]}, "run_times": {"this_property": ["HSE06 single point with band energies (10 atoms, 4×4×4 k-mesh, bands at 2 k-points, spin-polarised): 3.3 min on 16 vCPUs (Intel Xeon)."]}}